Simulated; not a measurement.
{"formula": "Rb4AuI2Br", "space_group": "P2/m", "property": "electric field gradients and quadrupole couplings", "method": {"name": "r²SCAN+rVV10", "program": "dft", "known_error": "These runs use's own PAW data, which differ from the ground state's."}, "notes": ["The gradients are for atoms at rest. Vzz is the tensor's principal value of largest size. A coupling is the size of eQVzz/h, for the isotope's tabulated quadrupole moment Q (Stone, IAEA, INDC(NDS)-0833, 2021). A site's number counts its element's sites in the structure's order.", "Spin–orbit coupling is left out, which can move the gradients at and beside Au and I. In our tests it moved some heavy elements' by next to nothing, and Bi's in Bi₂Se₃ by over half.", "The remaining notes are on the crystal's structure and ground state.", "In our tests on compounds of Rh, Ir, Pd, Pt or Au with oxygen or a halogen, the gap in r²SCAN+rVV10 was typically 30 to 50% narrower than HSE06's, which may itself be too wide.", "With spin–orbit coupling a gap in r²SCAN+rVV10 is usually too narrow, so it needn't be nearer the real one than the gap without."], "values": {"sites": {"Rb1": {"Vzz_1e21_V_per_m2": 0.62, "asymmetry": 0.19, "isotope": "87Rb", "quadrupole_coupling_size_MHz": 1.99, "highest_NQR_line_MHz": 1.0}, "Rb2": {"Vzz_1e21_V_per_m2": -0.59, "asymmetry": 0.01, "isotope": "87Rb", "quadrupole_coupling_size_MHz": 1.9, "highest_NQR_line_MHz": 0.949}, "Au": {"Vzz_1e21_V_per_m2": -1.69, "asymmetry": 0.22, "Vzz_axis": "at 54° to its shortest bond (to Rb)", "isotope": "197Au", "quadrupole_coupling_size_MHz": 22.3, "highest_NQR_line_MHz": 11.3}, "I1": {"Vzz_1e21_V_per_m2": 2.58, "asymmetry": 0.09, "isotope": "127I", "quadrupole_coupling_size_MHz": 43.0, "highest_NQR_line_MHz": 12.9}, "I2": {"Vzz_1e21_V_per_m2": 2.58, "asymmetry": 0.01, "isotope": "127I", "quadrupole_coupling_size_MHz": 42.8, "highest_NQR_line_MHz": 12.9}, "Br": {"Vzz_1e21_V_per_m2": -1.31, "asymmetry": 0.02, "isotope": "79Br", "quadrupole_coupling_size_MHz": 9.75, "highest_NQR_line_MHz": 4.87}}}, "structure": {"cell": {"a": 8.683, "b": 5.002, "c": 8.655, "beta": 109.45}, "sites": [["Rb", "2m", 0.2569, 0, 0.7673], ["Rb", "2n", 0.2459, 0.5, 0.2337], ["Au", "1a", 0, 0, 0], ["I", "1f", 0, 0.5, 0.5], ["I", "1g", 0.5, 0, 0.5], ["Br", "1e", 0.5, 0.5, 0]], "relaxed_in": "r²SCAN+rVV10", "starting_structure": "a calculated one from the Alexandria database"}, "ground_state": {"method": "r²SCAN+rVV10", "program": "dft", "energy_above_hull_meV_per_atom": 35, "magnetic_order": "none"}, "notes_on_the_results": {"notes": ["By Löwdin's projections in the DFT code, Au's d orbitals hold 9.97 electrons, and dxy + dx²−y² − (dxz + dyz)/2 − dz² is 0.00, with z along the axis of Vzz. These counts move charge from anions to cations, so they compare only between sites with like neighbours, and to about 0.03 electron. A positive imbalance makes Vzz more positive, but uneven p orbitals, which aren't counted, often outweigh it.", "The gradient at Au is less sure than the known error says. Those of linear gold(I) were 11 to 38% too small, and those of square-planar gold(III) up to 1.9 mm/s off, most of all where the measured one is near zero."]}, "run_times": {"this_property": ["r²SCAN+rVV10 single point with electric field gradients (8 atoms, 120 k-points): 18 s on 4 vCPUs (Intel Xeon).", "r²SCAN+rVV10 single point (8 atoms, 120 k-points): 31 s on 4 vCPUs (AMD EPYC).", "Together these used 3.3 vCPU-minutes."]}}